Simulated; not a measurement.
{"material": "A free film of polar orthorhombic (Pca2₁) ZrO2 with (001) faces, 6 layers of cations thick, in a 1×2 cell, at its crystal's own lattice, with 2 × (OH⁻ added on the polarisation's positive face and H⁺ added on its negative one) in the cell, doped with 1 × (2 Ga for Zr and 1 O vacancy) in the cell", "series": ["A free film of polar orthorhombic (Pca2₁) ZrO2 with (001) faces, 6 layers of cations thick, in a 1×2 cell, at its crystal's own lattice, with 2 × (OH⁻ added on the polarisation's positive face and H⁺ added on its negative one) in the cell, doped with 1 × (a dopant's neutral group) in the cell. What changes is the dopant.", "A free film of a compound in the phase polar orthorhombic (Pca2₁) with (001) faces, 6 layers of cations thick, in a 1×2 cell, at its crystal's own lattice, with 2 × (OH⁻ added on the polarisation's positive face and H⁺ added on its negative one) in the cell, doped with 1 × (2 Ga for the host's cation and 1 O vacancy) in the cell. What changes is the compound.", "A free film of ZrO2, 6 layers of cations thick, with 4 in each, at its crystal's own lattice, doped with 1 × (2 Ga for Zr and 1 O vacancy) in the cell. What changes is the phase and its face."], "method": "Plane-wave PAW DFT in VASP 6.6.1, with static nuclei and a 600 eV cutoff, on a neutral periodic film of Zr22Ga2O49H4 with 14 Å of vacuum and a dipole correction. It was cut from the crystal's r²SCAN+rVV10 structure (indexed on a cell of 5.273, 5.062 and 5.085 Å at 90.0°, 90.0° and 90.0°), with a face of 5.062 × 10.546 Å at 90.0°. Energies are on a 2×1 k-mesh that is shifted off Γ. Levels are on a 2×1 one with Γ, which can miss a band's edge, and so are HSE06's energies, as differences from r²SCAN+rVV10's. One-shot HSE06 is HSE06's energy and levels on r²SCAN+rVV10's orbitals, without self-consistency. There is no vibrational energy, substrate or electrode. The cell has 24 cation sites, 4 in each layer, so the dopants aren't dilute. At each depth the learned potential PET-MAD, with an electrostatic term of ours, searched their sites and surroundings, from the undoped film's r²SCAN+rVV10 structure. The dopants stay in the named layers of cations, or for an anion beside them, and anything that only balances their charge may lie about a layer further. The middle is only 2 layers under a face's, so it isn't the bulk. It is both central layers, which dopants may share, so the sign of the vacuum's step there can depend on which the search took. The faces' water and hydroxyls start as in the undoped film. Their protons may move, and their O may be replaced or taken, but they weren't otherwise searched again. A vacancy is the undoped film's site that ends empty, so one at an adsorbed water's or hydroxyl's place means that this has filled the vacancy in the lattice. r²SCAN+rVV10 relaxed the lowest few, with every atom free and steps from PET-MAD, and the other functionals' values are single points on the lowest that keeps the phase, or failing that the lowest. For the solution energy the undoped film takes up 2 cations of β-Ga2O3 and gives off 2 cations of monoclinic ZrO2. By our own mark, a doped film keeps its phase if the bonds of the half of its cations that lie furthest from the dopants are, as vectors, within 0.16 Å of the undoped film's on average.", "known_errors": ["r²SCAN+rVV10's segregation energies, against 4 estimated from annealed surfaces (Y in ZrO2 and Al2O3, Ca in MgO and Mg in Al2O3): 143% off on average (our mark is 50%), and 3 are too large in size; 4 of 4 have the right sign. This missed our marks. Their trends across dopants, and the solution energies, are unchecked.", "The crystals' ionisation energies in HSE06, one-shot or self-consistent, against 9 from photoemission on oxides and GaN: 7% off on average (our mark is 10%), and 3 are too large in size; the changes between them are 71% off (mark 50%), and 24 of 27 go the right way. This missed our marks.", "A search with twice the effort, from another seed, found a lower form, by over 0.05 eV a cell, in 3 of 35 of the dopants' depths that keep their phase. The largest gain was 1.05 eV a cell, or 70% of their mean solution energy.", "With hydrogen on the faces, the levels depend on which of several nearly tied arrangements is lowest. In 33 of our first 94 watered films with several forms, those within 0.1 eV of each other differed by over 0.5 eV in the vacuum's step, and by up to 1.9 eV, or 30% of an ionisation energy.", "In PBEsol, Quantum ESPRESSO's energies for each area differ from VASP's by 1.1% on average, in 82 of our bare films.", "On average over the 319 of our bare ZrO2 films that had both, one-shot HSE06 differs from self-consistent HSE06 by 0.2% in the energy for each area, +0.05 eV (+0.6%) in the ionisation energy and +0.12 eV (+2.4%) in the gap.", "A dopant's own empty level may be further off. One-shot gaps are wider than self-consistent ones by 10% in TiO2, 32% in CeO2, and within 5% of them in our other compounds that had both.", "A doped film often has several nearly tied forms, and which is lowest can change the vacuum's step by 1 eV, or as much as its whole size."], "doubts": ["Some of these results are doubtful; see the notes after them."], "thickness_at_the_crystal's_density_nm": 1.53, "the_polarisation's_positive_face": "bottom", "segregation_energy_eV_per_Ga": {"about": "The film's energy with the dopants there, over that with them in its middle.", "in the top layer": {"r²SCAN+rVV10": -0.812, "r²SCAN": -0.691, "PBEsol": -0.711, "LDA": -0.915, "one-shot HSE06": -0.646, "methods_agree_on_the_sign": "yes"}, "in the bottom layer": {"r²SCAN+rVV10": -0.688, "r²SCAN": -0.563, "PBEsol": -0.524, "LDA": -0.696, "one-shot HSE06": -0.469, "methods_agree_on_the_sign": "yes"}}, "about_the_edges": "Against the vacuum beside each face. The film's own edges are its last filled and first empty levels, wherever in the film they lie.", "the_undoped_film's_own_edges_eV": {"r²SCAN+rVV10": {"top": {"ionisation_energy": 5.89, "electron_affinity": 1.75}, "bottom": {"ionisation_energy": 6.8, "electron_affinity": 2.66}, "gap": 4.14}, "one-shot HSE06": {"top": {"ionisation_energy": 6.64, "electron_affinity": 1.3}, "bottom": {"ionisation_energy": 7.55, "electron_affinity": 2.22}, "gap": 5.34}}, "about_the_sites": "Coordinations are Hoppe's effective ones, with their weighted bond lengths, and charges are Bader's. A vacancy's place is the undoped film's O site that is left over when the others are paired with the doped film's anions. Those often move so that two or more sites share the vacancy, and another of them, a few Å away, could then as well have been given.", "with_the_dopants": {"in the top layer": {"search": "PET-MAD relaxed 1304 starts, of which 0 left the phase, and r²SCAN+rVV10 relaxed 6. Of PET-MAD's starts, 18 came from the forms that like dopants or hosts take. The others ended +0.02, +0.06, +0.07, +0.07 and +0.11 eV from this one.", "r²SCAN+rVV10_change_in_the_bonds_far_from_them_A": 0.01, "that_change_in_each_layer_from_the_top_A": [0.51, 0.14, 0.04, 0.01, 0.01, 0.0], "solution_energy_eV_per_Ga": {"r²SCAN+rVV10": 0.023, "r²SCAN": 0.024, "PBEsol": -0.046, "LDA": -0.084, "one-shot HSE06": -0.008, "methods_agree_on_the_sign": "too close to tell"}, "change_from_the_undoped_film_in_the_top's_vacuum_over_the_bottom's_eV": {"r²SCAN+rVV10": -0.17, "r²SCAN": -0.17, "PBEsol": -0.15, "LDA": -0.14}, "the_film's_own_edges_eV": {"r²SCAN+rVV10": {"top": {"ionisation_energy": 5.72, "electron_affinity": 1.93}, "bottom": {"ionisation_energy": 6.8, "electron_affinity": 3.02}, "gap": 3.79}, "one-shot HSE06": {"top": {"ionisation_energy": 6.47, "electron_affinity": 1.62}, "bottom": {"ionisation_energy": 7.56, "electron_affinity": 2.71}, "gap": 4.85}}, "r²SCAN+rVV10_sites": [{"what": "Ga", "depth_under_the_top_layer_A": 0.17, "coordination": 4.0, "bond_A": 1.872, "bader_charge_e": 1.89}, {"what": "Ga", "depth_under_the_top_layer_A": 0.04, "distances_to_those_before_A": [4.07], "coordination": 3.9, "bond_A": 1.862, "bader_charge_e": 1.89}, {"what": "O vacancy", "depth_under_the_top_layer_A": -1.42, "distances_to_those_before_A": [2.46, 2.84]}]}, "in the middle": {"search": "PET-MAD relaxed 982 starts, of which 265 left the phase, and r²SCAN+rVV10 relaxed 7. Of PET-MAD's starts, 15 came from the forms that like dopants or hosts take. DFT was given 1 of its starts since a like film or a separate search had ended in that form. The others ended -0.32 (out of the phase), +0.01, +0.17, +0.25, +0.25 and +0.29 eV from this one.", "r²SCAN+rVV10_change_in_the_bonds_far_from_them_A": 0.15, "that_change_in_each_layer_from_the_top_A": [0.44, 0.5, 0.45, 0.21, 0.03, 0.02], "solution_energy_eV_per_Ga": {"r²SCAN+rVV10": 0.835, "r²SCAN": 0.715, "PBEsol": 0.665, "LDA": 0.831, "one-shot HSE06": 0.638, "methods_agree_on_the_sign": "yes"}, "change_from_the_undoped_film_in_the_top's_vacuum_over_the_bottom's_eV": {"r²SCAN+rVV10": 0.84, "r²SCAN": 0.84, "PBEsol": 0.78, "LDA": 0.8}, "the_film's_own_edges_eV": {"r²SCAN+rVV10": {"top": {"ionisation_energy": 5.99, "electron_affinity": 2.58}, "bottom": {"ionisation_energy": 6.06, "electron_affinity": 2.65}, "gap": 3.41}, "one-shot HSE06": {"top": {"ionisation_energy": 6.76, "electron_affinity": 2.14}, "bottom": {"ionisation_energy": 6.82, "electron_affinity": 2.21}, "gap": 4.61}}, "r²SCAN+rVV10_sites": [{"what": "Ga", "depth_under_the_top_layer_A": 5.29, "coordination": 4.1, "bond_A": 1.919, "bader_charge_e": 1.94}, {"what": "Ga", "depth_under_the_top_layer_A": 5.28, "distances_to_those_before_A": [5.24], "coordination": 4.1, "bond_A": 1.91, "bader_charge_e": 1.94}, {"what": "O vacancy", "depth_under_the_top_layer_A": 3.47, "distances_to_those_before_A": [5.2, 2.17]}]}, "in the bottom layer": {"search": "PET-MAD relaxed 1335 starts, of which 7 left the phase, and r²SCAN+rVV10 relaxed 6. Of PET-MAD's starts, 17 came from the forms that like dopants or hosts take. The others ended +0.02, +0.02, +0.03, +0.08 and +0.25 (out of the phase) eV from this one.", "r²SCAN+rVV10_change_in_the_bonds_far_from_them_A": 0.01, "that_change_in_each_layer_from_the_top_A": [0.0, 0.01, 0.02, 0.05, 0.14, 0.46], "solution_energy_eV_per_Ga": {"r²SCAN+rVV10": 0.147, "r²SCAN": 0.151, "PBEsol": 0.141, "LDA": 0.136, "one-shot HSE06": 0.169, "methods_agree_on_the_sign": "yes"}, "change_from_the_undoped_film_in_the_top's_vacuum_over_the_bottom's_eV": {"r²SCAN+rVV10": 0.3, "r²SCAN": 0.29, "PBEsol": 0.27, "LDA": 0.27}, "the_film's_own_edges_eV": {"r²SCAN+rVV10": {"top": {"ionisation_energy": 5.93, "electron_affinity": 1.89}, "bottom": {"ionisation_energy": 6.55, "electron_affinity": 2.51}, "gap": 4.04}, "one-shot HSE06": {"top": {"ionisation_energy": 6.69, "electron_affinity": 1.55}, "bottom": {"ionisation_energy": 7.3, "electron_affinity": 2.17}, "gap": 5.13}}, "r²SCAN+rVV10_sites": [{"what": "Ga", "depth_under_the_top_layer_A": 12.17, "coordination": 4.9, "bond_A": 1.937, "bader_charge_e": 1.92}, {"what": "Ga", "depth_under_the_top_layer_A": 12.25, "distances_to_those_before_A": [3.48], "coordination": 4.0, "bond_A": 1.878, "bader_charge_e": 1.91}, {"what": "O vacancy", "depth_under_the_top_layer_A": 13.92, "distances_to_those_before_A": [2.57, 4.34]}]}}, "r²SCAN+rVV10_structure_with_the_dopants_in_the_top_layer": {"cell_A": [[5.062, 0.0, 0.0], [0.0, 10.546, 0.0], [0.0, 0.0, 30.3]], "fractional_positions": {"H": "0.6045 0.1128 0.7688; 0.3608 0.5979 0.7679; 0.6831 0.4551 0.2450; 0.3035 0.1838 0.2312", "O": "0.4653 0.6428 0.7464; 0.5259 0.3693 0.7443; 0.5148 0.0866 0.7423; 0.9308 0.6678 0.6912; 0.0742 0.4178 0.6872; 0.9551 0.1712 0.6860; 0.4459 0.8442 0.6711; 0.9373 0.9106 0.6684; 0.4754 0.5965 0.6628; 0.5471 0.3565 0.6605; 0.4681 0.1096 0.6604; 0.9265 0.5670 0.6032; 0.0821 0.3119 0.5995; 0.9399 0.0666 0.5961; 0.0631 0.8086 0.5958; 0.5418 0.8829 0.5846; 0.4638 0.6318 0.5806; 0.5494 0.3794 0.5789; 0.4673 0.1315 0.5781; 0.0859 0.4369 0.5194; 0.9257 0.1829 0.5161; 0.0812 0.9326 0.5154; 0.9415 0.6811 0.5145; 0.5513 0.8642 0.4965; 0.5476 0.3659 0.4963; 0.4723 0.6165 0.4958; 0.4635 0.1135 0.4954; 0.0844 0.3118 0.4374; 0.9263 0.0598 0.4335; 0.9226 0.5589 0.4334; 0.0957 0.8070 0.4332; 0.5377 0.3814 0.4135; 0.4581 0.1276 0.4128; 0.4650 0.6303 0.4106; 0.5580 0.8790 0.4100; 0.8956 0.1991 0.3578; 0.0890 0.9354 0.3549; 0.0765 0.4412 0.3534; 0.9334 0.6872 0.3533; 0.4303 0.1254 0.3307; 0.5294 0.3671 0.3305; 0.5474 0.8738 0.3229; 0.4678 0.6197 0.3226; 0.8683 0.0563 0.2870; 0.0532 0.3064 0.2746; 0.1156 0.8210 0.2698; 0.9222 0.5708 0.2674; 0.5333 0.3960 0.2462; 0.4242 0.1230 0.2441", "Zr": "0.7171 0.4901 0.7043; 0.3093 0.2569 0.7027; 0.7456 0.7452 0.6301; 0.2440 0.9707 0.6233; 0.2672 0.4811 0.6181; 0.7408 0.2278 0.6172; 0.7378 0.5180 0.5388; 0.2769 0.7627 0.5377; 0.7346 0.0112 0.5373; 0.2737 0.2608 0.5362; 0.2678 0.4846 0.4559; 0.7342 0.2294 0.4540; 0.7484 0.7321 0.4535; 0.2692 0.9796 0.4532; 0.2578 0.2646 0.3739; 0.7181 0.5105 0.3710; 0.2976 0.7682 0.3691; 0.7347 0.0221 0.3679; 0.8033 0.7347 0.2942; 0.2302 0.9947 0.2901; 0.2311 0.4682 0.2893; 0.6993 0.2333 0.2875", "Ga": "0.2737 0.7128 0.6985; 0.7332 0.0294 0.6946"}}, "notes_on_the_results": {"doubts": ["The film with the dopants in the middle is only metastable. Another, in which the bonds far from them change by 0.31 Å, lies 0.32 eV a cell lower in r²SCAN+rVV10. No barrier towards the lower film was calculated, so this one may only rest on a shoulder on the way there.", "With the host's own atoms put back, the film with the dopants in the bottom layer relaxes in PET-MAD to 0.38 eV over the undoped film, so its values probably include a lasting rearrangement of the host or its protons.", "With the dopants in the middle, the bonds of a face's layer change by 0.44 Å, though the film passes our mark, so the values that count from it include that rearrangement.", "The undoped film may have such a lower form too, whether or not its own record has found one, so this doesn't show that the dopants cause it."]}, "run_times": ["a crystal's r²SCAN+rVV10 relaxation in VASP, with steps from PET-MAD, 3 runs (10 to 12 atoms): 274 to 1,361 s each on 16 vCPUs (AMD EPYC).", "a search of the faces with the learned potential PET-MAD, 4 runs (36 to 78 atoms): 276 to 700 s each on 16 vCPUs (AMD EPYC, Intel Xeon).", "a film's r²SCAN+rVV10 relaxation in VASP, with steps from PET-MAD, 25 runs (77 to 78 atoms): 803 to 2,345 s each on 16 vCPUs (AMD EPYC, Intel Xeon).", "a search of the dopants' sites with the learned potential PET-MAD, 16 runs (77 atoms): 344 to 1,934 s each on 32 vCPUs (AMD EPYC, Intel Xeon).", "a search of the dopants' sites with the learned potential PET-MAD, 10 runs (77 atoms): 40 to 164 s each on 8 vCPUs (AMD EPYC, Intel Xeon).", "a film's single points in VASP, in r²SCAN+rVV10, r²SCAN, PBEsol and the LDA, with Bader's charges by critic2, 4 runs (77 to 78 atoms): 2,166 to 3,666 s each on 16 vCPUs (AMD EPYC).", "a film's one-shot HSE06 single point in VASP, after one in r²SCAN+rVV10, 4 runs (77 to 78 atoms): 722 to 845 s each on 32 vCPUs (AMD EPYC, Intel Xeon).", "a crystal's single points in VASP, in r²SCAN+rVV10, r²SCAN, PBEsol and the LDA, with Bader's charges by critic2 (24 atoms): 511 s on 8 vCPUs (AMD EPYC).", "a crystal's one-shot HSE06 single point in VASP, after one in r²SCAN+rVV10 (24 atoms): 177 s on 16 vCPUs (AMD EPYC).", "a crystal's single points in VASP, in r²SCAN+rVV10, r²SCAN, PBEsol and the LDA, with Bader's charges by critic2, 2 runs (10 to 12 atoms): 179 to 196 s each on 16 vCPUs (AMD EPYC).", "a crystal's one-shot HSE06 single point in VASP, after one in r²SCAN+rVV10, 2 runs (10 to 12 atoms): 197 to 215 s each on 8 vCPUs (AMD EPYC)."]}